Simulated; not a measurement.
{"property": "core-level binding energies and their shifts (XPS)", "surface": "AlN(10-10), with one NH₂ on each top Al and one H on each top N", "species": "The face's own top atoms, with nothing added.", "structure_from": "r²SCAN+rVV10 in our DFT code relaxed it.", "series": ["Core levels of AlN(10-10), changing how the surface is ended"], "slab": "The slab was cut from the bulk crystal, with 4 bilayers and the same ending on its back. That and the lowest 2 bilayers are held. The best arrangements from annealing with the learned potential PET-MAD-S were at most 0.01 eV lower in DFT. Here its cell has 48 Al, 60 N and 36 H in all, on 0.93 nm².", "definition": "A binding energy is the energy that takes one electron out of that atom's core shell, with the other electrons relaxed and the nuclei held, as in the main line of an X-ray photoelectron spectrum (XPS). It counts from the clean face's vacuum level, with the substrate's own lines held where they are on the clean face, as spectra are aligned in practice. A measured spectrum counts from the sample's Fermi level, and so lies several eV lower, so it's the distances between the lines here, the substrate's included, that compare with one. A shift is this line less the other, so that a positive one is a higher binding energy. Its initial-state part is the change in the depth of the shell's Kohn–Sham level without a hole, and its final-state part is the rest, which is negative where the hole is better screened. Satellites, multiplets and vibrations are left out.", "method": "Plane-wave PAW DFT in VASP 6.6.1, in r²SCAN, HSE06 and PBEsol, all on that one structure, with a cutoff of 450 eV, real-space projectors, Gaussian smearing of 0.05 eV, the Γ point, and the Coulomb kernel cut off across the vacuum. The PAW files are Al_GW, N_GW and H. Each energy is the difference of two self-consistent total energies, with and without the hole (ΔSCF). The hole is spherical and has no spin, and the rest of the core is frozen. The runs have no spin. The electron leaves the slab. Our own classical correction turns the thin slab, with a hole in every cell, into a thick solid with one hole. It treats the hole as a charge in a layered dielectric (after Komsa and Pasquarello, Phys. Rev. Lett. 110, 095505, 2013), whose permittivity is the slab's own answer to a field in r²SCAN. With a hole the bands' fillings are held, with few or no empty bands, so VASP's warnings of too few bands and of their order are expected. The energy is minimised until a step gains under 3 meV, or for at most 16 steps (twice, if those still gain over 30), in PBEsol from the ground state's orbitals, and then in each other functional from the last one's. That aims at the state which grows out of the ground state, though where the hole pulls an empty level down, electrons can drift into it. Charges are Bader's, from critic2, and count the hole's own. They're only a rough guide to a shift, since a hole makes its atom's basin swell, and the border between two atoms of one element moves easily. A bond here is a distance within about 0.4 Å of the sum of two covalent radii.", "scale": "The calculation gives only differences, so each functional is made to match one measured line of each element, which no shift depends on: N 1s at 405.52 eV in NH3 gas (as given by Jana and Herbert, 2023); Al 2p3/2 at 72.7 eV from the Fermi level in aluminium (as given by Preobrajenski et al., 2021), with HSE06 made to match r²SCAN on AlCl3 gas instead. ", "known_errors": "Our lab check was on OH, water and small molecules on oxides, half of them on TiO₂. r²SCAN missed 14 measured shifts between two lines of one element in one sample by 0.30 eV on average, or 11% of their mean size (HSE06 by 0.31 eV and PBEsol by 0.29 eV), and by 1.1 at most, and had the right sign in 14 of the 14 of 0.2 eV or more. It missed 4 distances between lines of unlike elements by 0.34 eV on average, or 0.16% (HSE06 by 0.26 eV and PBEsol by 0.53 eV), and by 0.5 at most. That met our own marks. It had no case like this one, with such a species on this sort of substrate, so these values' errors may be larger. The scale of Al is set in a metallic crystal, and carries over to other materials less well. On such scales r²SCAN's binding energies of gases were off from measurements by -0.1 to +0.1 eV for Sn, -1.2 to -0.3 eV for Ti, -1.1 to -0.3 eV for Cr, +0.3 to +0.4 eV for Fe and +0.2 to +0.9 eV for Co (at most 0.3%), and no other element was tested. A distance between such a line and another element's has that error too, and shifts between like compounds should be surer. On the molecules by which we chose the PAW files, r²SCAN's shifts differed on average from those of all-electron PySCF, whose whole core relaxes, by 0.04 eV for N (1%; 8 molecules; 0.02 eV in the final-state part alone) and 0.15 eV for Al (6%; 6 molecules; 0.09 eV in the final-state part alone). In tests on a few insulators and semiconductors, a line moved by 0.03 eV on average and 0.16 at most with the holes twice as far apart, at the same coverage (21 holes, in PBEsol); by 0.03 eV on average and 0.10 at most with a thicker slab (9 holes, in PBEsol); by 0.01 eV on average and 0.08 at most with a finer k-mesh (15 holes, in PBEsol); by 0.03 eV on average and 0.13 at most with a cutoff of 600 eV and exact projectors (9 holes, in r²SCAN). Between our thin slabs of one compound, the distance of the substrate's own lines from each other varies by up to about 0.4 eV (0.7 in SrTiO₃). A line also depends on its structure: bonds 0.02 Å shorter moved one molecule's Hf 4f by 0.22 eV.", "substrate": {"about": "Its own lines are of a hole on one atom near the clean slab's middle, which is only 6 Å under its outermost atoms, moved by their initial-state shifts to the mean of that element's atoms there.", "binding_energy_eV": {"Al 2p3/2": {"r²SCAN": 77.44, "HSE06": 77.36, "PBEsol": 77.21}, "N 1s": {"r²SCAN": 400.87, "HSE06": 400.94, "PBEsol": 400.94}}, "electronic_permittivity_in_the_slab's_middle_in_r²SCAN": 4.1}, "lines": [{"line": "N 1s", "atom": "N1", "which_is": "N bonded to 2 H and Al", "atoms_like_it_with_itself": 6, "bond_lengths_ang": {"H": [1.01, 1.01], "Al": [1.83]}, "hydrogen_bonds": ["accepted from N, 2.25 Å from the H", "accepted from N, 2.23 Å from the H", "donated to N, 2.24 Å from the H"], "height_over_the_clean_face's_outermost_heavy_atom_ang": 0.0, "binding_energy_eV": {"r²SCAN": 401.86, "HSE06": 401.88, "PBEsol": 401.86}, "shifts": [{"from": "the substrate's own line", "eV": {"r²SCAN": 1.0, "HSE06": 0.94, "PBEsol": 0.92}, "initial-state_part_in_r²SCAN_eV": -0.1, "final-state_part_in_r²SCAN_eV": 1.1}], "in_r²SCAN": {"bader_charge_without_and_with_the_hole_e": [-1.61, -1.4], "correction_for_the_hole's_images_already_included_eV": 3.83}}, {"line": "Al 2p3/2", "atom": "Al2", "which_is": "Al bonded to 4 N", "atoms_like_it_with_itself": 6, "bond_lengths_ang": {"N": [1.83, 1.9, 1.9, 1.9]}, "height_over_the_clean_face's_outermost_heavy_atom_ang": -1.7, "binding_energy_eV": {"r²SCAN": 77.46, "HSE06": 77.39, "PBEsol": 77.24}, "shifts": [{"from": "the substrate's own line", "eV": {"r²SCAN": 0.02, "HSE06": 0.02, "PBEsol": 0.04}, "initial-state_part_in_r²SCAN_eV": -0.29, "final-state_part_in_r²SCAN_eV": 0.31}], "in_r²SCAN": {"bader_charge_without_and_with_the_hole_e": [2.41, 2.73], "correction_for_the_hole's_images_already_included_eV": 3.59}}, {"line": "N 1s", "atom": "N3", "which_is": "N bonded to H and 3 Al", "atoms_like_it_with_itself": 6, "bond_lengths_ang": {"H": [1.03], "Al": [1.88, 1.88, 1.9]}, "hydrogen_bonds": ["donated to N, 2.24 Å from the H"], "height_over_the_clean_face's_outermost_heavy_atom_ang": -1.8, "binding_energy_eV": {"r²SCAN": 401.85, "HSE06": 401.9, "PBEsol": 401.85}, "shifts": [{"from": "the substrate's own line", "eV": {"r²SCAN": 0.98, "HSE06": 0.96, "PBEsol": 0.9}, "initial-state_part_in_r²SCAN_eV": 0.39, "final-state_part_in_r²SCAN_eV": 0.59}], "in_r²SCAN": {"bader_charge_without_and_with_the_hole_e": [-2.06, -1.62], "correction_for_the_hole's_images_already_included_eV": 3.57}}, {"line": "N 1s", "atom": "N4", "which_is": "N bonded to 4 Al", "atoms_like_it_with_itself": 6, "bond_lengths_ang": {"Al": [1.88, 1.88, 1.89, 1.9]}, "height_over_the_clean_face's_outermost_heavy_atom_ang": -2.7, "binding_energy_eV": {"r²SCAN": 400.91, "HSE06": 400.97, "PBEsol": 400.99}, "shifts": [{"from": "the substrate's own line", "eV": {"r²SCAN": 0.04, "HSE06": 0.03, "PBEsol": 0.05}, "initial-state_part_in_r²SCAN_eV": -0.11, "final-state_part_in_r²SCAN_eV": 0.15}], "in_r²SCAN": {"bader_charge_without_and_with_the_hole_e": [-2.4, -1.76], "correction_for_the_hole's_images_already_included_eV": 3.52}}, {"line": "Al 2p3/2", "atom": "Al5", "which_is": "Al bonded to 4 N", "atoms_like_it_with_itself": 6, "bond_lengths_ang": {"N": [1.88, 1.88, 1.88, 1.88]}, "height_over_the_clean_face's_outermost_heavy_atom_ang": -2.7, "binding_energy_eV": {"r²SCAN": 77.59, "HSE06": 77.51, "PBEsol": 77.36}, "shifts": [{"from": "the substrate's own line", "eV": {"r²SCAN": 0.15, "HSE06": 0.15, "PBEsol": 0.15}, "initial-state_part_in_r²SCAN_eV": -0.05, "final-state_part_in_r²SCAN_eV": 0.2}], "in_r²SCAN": {"bader_charge_without_and_with_the_hole_e": [2.41, 2.72], "correction_for_the_hole's_images_already_included_eV": 3.51}}], "agreement_of_the_functionals": {"shifts_whose_sign_they_agree_on": 3, "shifts_whose_sign_they_disagree_on": 0, "other_shifts_within_0.1_eV_of_zero_in_one_or_more": 2, "their_mean_span": "0.04 eV, or 9% of the shifts' mean size"}, "structure": {"about": "In Å, with z along the outward normal. The atoms with lines are numbered, and the slab's nearest atoms follow.", "cell_ang": [[10.556, 0.0, 0.0], [-4.685, 8.773, 0.0], [0.0, 0.0, 25.0]], "atoms": ["N1 0.00 0.00 0.00", "Al2 -2.73 4.87 -1.72", "N3 -6.38 5.07 -1.84", "N4 -3.83 3.64 -2.65", "Al5 -2.96 1.98 -2.69", "H 0.96 0.14 0.30", "H -0.60 0.27 0.77", "H -6.58 5.43 -0.90", "Al -0.39 0.49 -1.72", "N -2.34 4.38 0.00", "Al -4.12 4.15 -4.44", "N -2.67 1.44 -4.46", "Al -8.04 4.90 -2.69", "Al -5.30 6.37 -2.69", "N -4.03 0.69 -1.84", "N -1.30 2.15 -1.84", "Al -5.47 3.41 -1.72", "N -1.10 5.10 -2.65", "N -3.64 6.54 -1.84", "H -1.78 -1.32 0.29", "H -3.84 6.89 -0.89", "H -1.50 2.51 -0.89", "H -4.24 1.04 -0.89", "H -1.38 4.52 0.29", "H -2.94 4.65 0.77", "H 2.14 1.74 0.77", "N -6.57 2.18 -2.65", "N 1.25 0.72 -2.65", "N -5.08 2.92 0.00"]}, "run_times": ["the ground state of a slab in VASP, in PBEsol and then r²SCAN and then HSE06, with its answer to a field (144 atoms): 1,149 s on 16 vCPUs (AMD EPYC).", "a core hole of a slab in VASP, in PBEsol and then r²SCAN and then HSE06, 7 runs (144 atoms): 351 to 574 s each on 16 vCPUs (AMD EPYC, Intel Xeon)."]}